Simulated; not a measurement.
{"material": "amorphous SiO₂/largely crystalline HfO₂ with an oxide layer of 50% Ca and 50% Ga", "family": "dipole layers between amorphous silica and largely crystalline hafnia", "design": {"dopant": "Ca", "codopant": "Ga", "share": 50}, "added_cations_1e14_per_cm2": {"Ca": 3.63, "Ga": 3.63}, "method": "Learned potentials made this structure. NEP89 quenched the two films, and PET-MAD relaxed them, and then, with every mass set to 25 u, melted the middle of the stack at 5000 K, held it at 3200 K for 4.5 ps, cooled it to 1400 K in 9 ps and then to 100 K, and relaxed it. r²SCAN at 500 eV (PAW, Γ point, dipole correction) then relaxed it for up to 12 steps, towards 0.12 eV/Å. Atoms tagged 0 stayed where the potentials put them, and those tagged 2 moved as one body. The undoped stacks' and crystalline oxides' values were calculated beforehand in the DFT code, with the same PAW files. A threshold shift is the vacuum step of a blank, which is the same stack with a layer of HfO₂, less this stack's.", "check_against_measurements": "This method missed its check: for six elements, differences between mean shifts were 0.32 V off, where 0.25 was allowed and predicting no change gives 0.44. That supports a large change's direction, and not its size. The other quantities are unchecked. No measured shift was compared for Ca. No measured shift was compared for Ga.", "limits": "There is no silicon channel, gate metal or fixed charge, and the layer was put at the interface by hand. The potentials have no explicit long-range electrostatics. PET-MAD's energies favour large dipoles more than r²SCAN's do, so it probably exaggerates differences between layers. The slab's free faces can set its gap. The melt's height is fixed by an assumed volume for each oxide, which the added thickness mostly repeats.", "note": "This is one small glass. Its step scatters from glass to glass by 0.6 to 1.2 V, depending on the layer, so only the mean of many is a prediction. A state's shares are as the DFT code divides it among the atoms, and another division would give other shares.", "zero_of_the_shifts": "The blank only adds HfO₂ to HfO₂, which should shift nothing, yet its vacuum step lies 0.26 ± 0.05 V from that of the stack with no layer, for an unknown cause. So the zero of these shifts is unsure by about that much, and those from the blank were mostly more negative than the measured ones.", "threshold_shift_of_all_cells_V": {"mean": -0.454, "standard_error": 0.081, "cells": 127, "mean_from_the_stack_with_no_layer": -0.193}, "r2SCAN": {"vacuum_step_hafnia_less_silica_eV": -0.71, "slab_gap_eV": 4.034, "highest_filled_state_shares": {"O": 0.94, "Si": 0.04, "Hf": 0.0, "Ca": 0.01, "Ga": 0.0}, "lowest_empty_state_shares": {"O": 0.56, "Si": 0.03, "Hf": 0.1, "Ca": 0.07, "Ga": 0.23}, "threshold_shift_V": -0.875, "largest_force_left_eV_per_angstrom": 0.198, "dopants": {"Ca": {"effective_coordination_number": 5.12, "oxygen_bond_angstrom": 2.411, "share_of_its_oxygens_on_Si": 0.32, "share_of_its_oxygens_on_Hf": 0.63}, "Ga": {"effective_coordination_number": 3.9, "oxygen_bond_angstrom": 1.844, "share_of_its_oxygens_on_Si": 0.14, "share_of_its_oxygens_on_Hf": 0.71}}, "Si_O_Si_bridges": 46, "oxygens_on_one_Si": 4, "O_O_bonds": 0}, "structure_from_the_learned_potentials": {"cell_angstrom": [10.5, 10.5, 29.0], "elements": "O O Si O O O O Si O O O Si O O O Si O Si Si O O O O O O O Si O Si Si O O O Si O O Si O Si O Si O O O O Si O O Si O Si O O O O Si O O Si O O Si Si O O Si Si O Si Si O O O Hf O Hf O Hf Hf Hf Hf Hf O O O O O Hf O O O O O O O Hf O Hf O Hf O Hf O O Hf O Hf O Hf O O O Hf O O O O Hf O O O O O Hf O Hf Hf O O O Hf O Hf O O O O Hf O Hf O O O O Ca Ga O Ga O Ga O O O Ca Ga Ca O O O O O Ca", "tags": "011101100111100111110100110110010101000001100110000011000111101100001101111222121222221211121211222122211122121111222122121211211211111122222121111111111111111111", "positions_angstrom": [[8.967, 6.445, 8.477], [9.977, 10.181, 13.128], [1.431, 3.196, 12.193], [5.049, 6.75, 10.053], [9.405, 0.626, 8.363], [8.132, 4.139, 13.133], [9.176, 4.941, 10.607], [9.169, 3.607, 6.608], [5.308, 5.463, 5.649], [5.314, 3.226, 13.653], [9.046, 6.772, 12.997], [7.824, 7.458, 12.276], [3.917, 7.918, 12.093], [7.286, 8.563, 8.24], [1.901, 3.538, 7.89], [0.731, 0.142, 12.206], [8.374, 0.01, 10.637], [2.028, 4.332, 9.286], [9.663, 10.267, 9.691], [2.925, 9.438, 10.024], [4.008, 9.13, 7.73], [3.604, 4.722, 9.426], [6.119, 5.39, 8.082], [0.86, 5.498, 9.15], [4.485, 0.05, 11.774], [7.59, 8.933, 12.943], [3.455, 10.267, 8.725], [8.956, 2.489, 11.228], [3.381, 9.363, 11.57], [6.698, 5.622, 6.53], [3.082, 10.198, 5.568], [0.443, 0.121, 10.614], [2.336, 0.606, 7.901], [8.375, 10.146, 13.61], [7.866, 4.524, 6.183], [1.168, 1.643, 12.573], [9.377, 0.523, 6.736], [7.292, 7.122, 6.174], [1.704, 3.716, 6.287], [3.676, 7.601, 5.434], [1.979, 0.696, 6.306], [2.022, 9.627, 12.492], [6.334, 6.789, 12.43], [3.804, 6.419, 7.614], [4.608, 0.813, 9.248], [4.216, 3.695, 12.59], [6.446, 1.729, 10.781], [8.884, 2.026, 6.284], [8.414, 7.812, 9.151], [9.402, 3.874, 8.193], [4.685, 5.792, 8.805], [0.396, 0.261, 6.158], [1.632, 3.44, 10.595], [2.664, 3.659, 13.126], [2.661, 4.949, 5.724], [9.754, 5.168, 9.098], [0.123, 4.007, 5.926], [0.106, 4.035, 12.646], [7.854, 1.328, 11.398], [4.345, 5.239, 12.107], [7.906, 7.604, 10.648], [7.172, 8.71, 6.607], [9.13, 3.967, 11.895], [4.163, 2.632, 11.333], [8.358, 9.813, 6.238], [4.127, 9.036, 6.113], [3.829, 6.07, 6.031], [2.122, 2.226, 5.73], [4.939, 6.67, 11.676], [4.903, 1.308, 10.783], [5.762, 9.239, 5.941], [9.755, 8.734, 9.231], [9.081, 4.577, 17.899], [7.518, 3.186, 18.021], [2.119, 10.076, 17.993], [3.895, 9.453, 22.031], [0.394, 5.572, 23.511], [2.142, 1.617, 23.135], [3.903, 8.573, 18.057], [7.391, 4.209, 22.041], [5.571, 5.774, 19.449], [2.144, 6.869, 23.139], [9.133, 5.619, 21.56], [7.395, 8.017, 23.566], [9.131, 0.368, 21.548], [0.393, 8.015, 23.562], [3.978, 9.756, 19.81], [0.393, 4.206, 22.037], [7.41, 9.694, 19.892], [5.52, 7.13, 17.543], [7.479, 1.765, 19.595], [5.646, 8.339, 21.75], [3.884, 1.59, 16.21], [2.142, 5.618, 21.556], [0.363, 7.06, 19.746], [0.355, 8.512, 18.351], [7.39, 2.764, 23.564], [7.392, 9.455, 22.032], [9.14, 3.093, 21.748], [9.106, 5.874, 19.431], [9.142, 8.339, 21.747], [0.392, 9.454, 22.033], [7.387, 0.322, 23.506], [0.318, 4.518, 19.92], [7.478, 8.508, 18.247], [0.387, 9.758, 19.924], [9.139, 1.618, 23.134], [5.641, 3.092, 21.75], [2.195, 0.866, 19.513], [5.644, 5.621, 21.558], [4.03, 1.792, 19.504], [5.826, 9.746, 17.834], [0.355, 3.371, 18.17], [7.408, 2.862, 15.852], [3.894, 0.319, 23.504], [2.144, 3.089, 21.745], [0.393, 2.762, 23.557], [9.204, 0.688, 19.442], [5.64, 0.369, 21.546], [3.893, 8.014, 23.562], [7.375, 4.473, 19.862], [2.143, 8.339, 21.747], [7.292, 7.016, 19.566], [5.644, 6.868, 23.144], [5.778, 4.472, 17.83], [4.051, 2.978, 17.719], [5.641, 1.615, 23.134], [0.529, 3.555, 15.996], [3.854, 4.528, 19.762], [0.385, 0.322, 23.504], [5.716, 0.611, 19.416], [9.265, 2.007, 17.757], [2.171, 6.002, 19.456], [9.141, 9.793, 17.963], [2.103, 7.544, 17.924], [0.382, 1.819, 19.695], [7.39, 5.572, 23.522], [9.142, 6.869, 23.143], [3.89, 2.761, 23.564], [3.893, 4.206, 22.038], [2.14, 0.366, 21.552], [1.107, 10.4, 15.424], [3.893, 5.571, 23.513], [3.961, 7.063, 19.56], [9.703, 5.462, 14.6], [1.885, 4.894, 15.981], [3.75, 4.629, 16.26], [5.337, 5.658, 16.369], [5.84, 1.928, 17.786], [2.66, 0.244, 16.247], [9.184, 7.332, 17.866], [3.644, 9.114, 16.062], [2.127, 2.338, 18.002], [1.941, 8.367, 14.665], [6.823, 3.918, 14.438], [6.085, 0.872, 15.762], [1.683, 4.959, 17.856], [8.192, 10.35, 15.177], [6.611, 5.589, 15.14], [7.695, 1.014, 12.978], [1.251, 6.312, 15.076], [9.912, 1.394, 15.625]]}, "structure_after_r2SCAN": {"cell_angstrom": [10.5, 10.5, 29.0], "elements": "O O Si O O O O Si O O O Si O O O Si O Si Si O O O O O O O Si O Si Si O O O Si O O Si O Si O Si O O O O Si O O Si O Si O O O O Si O O Si O O Si Si O O Si Si O Si Si O O O Hf O Hf O Hf Hf Hf Hf Hf O O O O O Hf O O O O O O O Hf O Hf O Hf O Hf O O Hf O Hf O Hf O O O Hf O O O O Hf O O O O O Hf O Hf Hf O O O Hf O Hf O O O O Hf O Hf O O O O Ca Ga O Ga O Ga O O O Ca Ga Ca O O O O O Ca", "tags": "011101100111100111110100110110010101000001100110000011000111101100001101111222121222221211121211222122211122121111222122121211211211111122222121111111111111111111", "positions_angstrom": [[8.967, 6.445, 8.477], [9.965, 10.179, 13.174], [1.39, 3.214, 12.202], [5.015, 6.784, 10.028], [9.405, 0.626, 8.363], [7.889, 4.221, 12.692], [9.207, 4.945, 10.567], [9.169, 3.607, 6.608], [5.308, 5.463, 5.649], [5.356, 3.286, 13.585], [9.034, 6.798, 12.902], [7.786, 7.459, 12.237], [3.885, 7.955, 12.073], [7.286, 8.563, 8.24], [1.901, 3.538, 7.89], [0.699, 0.158, 12.232], [8.333, -0.003, 10.648], [2.022, 4.333, 9.289], [9.631, 10.279, 9.708], [2.9, 9.461, 10.019], [4.008, 9.13, 7.73], [3.602, 4.72, 9.42], [6.119, 5.39, 8.082], [0.86, 5.498, 9.15], [4.461, 0.079, 11.769], [7.561, 8.947, 12.891], [3.455, 10.267, 8.725], [9.008, 2.423, 11.187], [3.354, 9.397, 11.564], [6.698, 5.622, 6.53], [3.082, 10.198, 5.568], [0.401, 0.146, 10.645], [2.336, 0.606, 7.901], [8.365, 10.086, 13.64], [7.866, 4.524, 6.183], [1.145, 1.659, 12.618], [9.377, 0.523, 6.736], [7.292, 7.122, 6.174], [1.704, 3.716, 6.287], [3.676, 7.601, 5.434], [1.979, 0.696, 6.306], [2.014, 9.686, 12.491], [6.275, 6.844, 12.404], [3.804, 6.419, 7.614], [4.608, 0.813, 9.248], [4.202, 3.731, 12.558], [6.438, 1.734, 10.864], [8.884, 2.026, 6.284], [8.414, 7.812, 9.151], [9.402, 3.874, 8.193], [4.685, 5.792, 8.805], [0.396, 0.261, 6.158], [1.611, 3.445, 10.603], [2.648, 3.69, 13.107], [2.661, 4.949, 5.724], [9.754, 5.168, 9.098], [0.123, 4.007, 5.926], [0.033, 3.993, 12.652], [7.863, 1.319, 11.44], [4.31, 5.275, 12.083], [7.839, 7.596, 10.611], [7.172, 8.71, 6.607], [9.13, 3.941, 11.794], [4.142, 2.653, 11.312], [8.358, 9.813, 6.238], [4.127, 9.036, 6.113], [3.829, 6.07, 6.031], [2.122, 2.226, 5.73], [4.893, 6.71, 11.645], [4.894, 1.327, 10.78], [5.762, 9.239, 5.941], [9.744, 8.744, 9.259], [9.351, 5.416, 17.225], [7.752, 3.922, 17.506], [2.548, 10.8, 17.552], [4.215, 10.286, 21.431], [0.713, 6.405, 22.911], [2.462, 2.449, 22.535], [4.237, 9.317, 17.5], [7.71, 5.042, 21.441], [5.861, 6.599, 18.825], [2.463, 7.702, 22.539], [9.453, 6.452, 20.96], [7.715, 8.85, 22.966], [9.45, 1.201, 20.948], [0.712, 8.847, 22.962], [4.367, 10.499, 19.273], [0.712, 5.039, 21.437], [7.794, 10.515, 19.208], [5.505, 7.736, 16.832], [7.71, 2.591, 19.066], [5.965, 9.171, 21.15], [3.934, 2.253, 15.784], [2.462, 6.451, 20.956], [0.692, 7.915, 19.028], [0.748, 9.439, 17.626], [7.71, 3.597, 22.964], [7.712, 10.288, 21.432], [9.459, 3.925, 21.148], [9.396, 6.762, 18.739], [9.462, 9.172, 21.147], [0.711, 10.287, 21.433], [7.707, 1.155, 22.906], [0.62, 5.394, 19.317], [7.942, 9.467, 17.365], [0.699, 10.597, 19.307], [9.458, 2.451, 22.534], [5.961, 3.925, 21.15], [2.466, 1.675, 18.988], [5.964, 6.454, 20.958], [4.333, 2.544, 19.012], [6.081, 10.442, 17.245], [0.63, 4.132, 17.685], [7.836, 3.218, 15.426], [4.214, 1.152, 22.904], [2.464, 3.922, 21.145], [0.713, 3.595, 22.957], [9.488, 1.513, 18.925], [5.96, 1.202, 20.946], [4.213, 8.846, 22.962], [7.706, 5.345, 19.258], [2.463, 9.172, 21.147], [7.563, 7.853, 18.612], [5.964, 7.701, 22.544], [6.002, 5.162, 17.329], [4.306, 3.703, 17.268], [5.96, 2.448, 22.534], [0.748, 3.982, 15.551], [4.13, 5.312, 19.142], [0.704, 1.154, 22.904], [6.004, 1.334, 18.837], [9.533, 2.844, 17.341], [2.424, 6.78, 18.796], [9.553, 10.755, 17.316], [2.424, 8.295, 17.136], [0.658, 2.655, 19.237], [7.709, 6.405, 22.922], [9.461, 7.702, 22.543], [4.209, 3.594, 22.964], [4.213, 5.038, 21.438], [2.46, 1.199, 20.952], [1.134, 10.625, 15.439], [4.212, 6.404, 22.913], [4.211, 7.858, 19.0], [9.726, 5.788, 14.698], [2.142, 5.253, 15.341], [4.015, 5.129, 15.588], [5.508, 6.241, 15.799], [6.066, 2.63, 17.19], [2.797, 0.856, 15.738], [9.597, 8.221, 17.125], [3.999, 9.933, 15.451], [2.388, 3.135, 17.574], [2.204, 8.6, 14.679], [6.892, 4.179, 14.166], [5.927, 1.302, 15.243], [1.991, 5.674, 17.209], [8.091, 10.176, 15.219], [6.938, 5.867, 14.828], [7.74, 1.01, 13.047], [1.378, 6.611, 14.476], [9.916, 1.845, 15.365]]}, "run_times": ["melt and quench of 2 cells with the learned potential PET-MAD, 64 runs (162 atoms): 1,924 to 5,153 s each on 4 vCPUs (AMD EPYC, Intel Xeon).", "r²SCAN relaxation, 127 runs (162 atoms): 104 to 951 s each on 16 vCPUs (AMD EPYC, Intel Xeon).", "HSE06 single point, 4 runs (162 atoms): 453 to 1,264 s each on 16 vCPUs (AMD EPYC, Intel Xeon)."]}